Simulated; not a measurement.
{"formula": "Mg3AgIn", "space_group": "Pm-3m", "property": "relaxed structure and formation energy", "method": {"name": "r²SCAN", "program": "dft", "known_error": "On alloys and other crystals with few anions or none in our tests, it missed measured formation enthalpies by 0.05 eV per atom and volumes by 1.5% on average. Its competing phases and elements may have used any of our builds. Put on one zero, their energies agreed within 0.13 meV per atom in nine of ten, but about one magnetic run in fifty ended in another state."}, "notes": ["A learned potential took the relaxation's first steps, and DFT finished it. No distortion of lower symmetry was looked for, except any that an order of spins or orbitals brings, so the crystal may be unstable against one.", "The hull is built from a list of measured and predicted phases of these elements, in the same method. Most of those were relaxed by a learned potential and then loosely by DFT, which in a few left the potential's cell as it was.", "In our tests the cohesive energies of 22 transition metals missed by 0.4 eV per atom on average, and a compound carries its elements' errors in proportion.", "The states at the Fermi level are averaged over about 0.1 eV.", "A label such as Mg1 counts that element's sites, in the structure's order.", "The formation energy is relative to hcp Mg, fcc Ag and tetragonal In.", "Our list of phases has no other structure of this formula, so none was compared."], "structure": {"cell": {"a": 6.812}, "sites": [["Mg", "1a", 0, 0, 0], ["Mg", "8g", 0.2697, 0.2697, 0.2697], ["Ag", "3c", 0, 0.5, 0.5], ["In", "3d", 0.5, 0, 0]], "relaxed_in": "r²SCAN", "before_relaxation": {"source": "a calculated one from the Alexandria database", "space_group": "Pm-3m", "cell": {"a": 6.875}, "sites": [["Mg", "1a", 0, 0, 0], ["Mg", "8g", 0.2716, 0.2716, 0.2716], ["Ag", "3c", 0, 0.5, 0.5], ["In", "3d", 0.5, 0, 0]]}}, "values": {"formation_energy_eV_per_atom": -0.118, "energy_above_hull_meV_per_atom": 44, "cohesive_energy_eV_per_atom": 2.2, "band_gap_eV": 0.0, "states_at_fermi_level_per_eV_per_atom": 0.29, "unenhanced_sommerfeld_coefficient_mJ_per_K2_per_mol_of_atoms": 0.68, "density_g_per_cm3": 4.66, "volume_Å3_per_atom": 21.08, "magnetic_order": "none", "dimensions_of_bonding": 3, "is_polar": false, "nearest_neighbours_Å": {"Mg–Ag": 2.88, "Mg–In": 3.04, "Mg–Mg": 3.14}, "neighbours": {"Mg1": "8 Mg at 3.18 Å and 6 In at 3.41 Å", "Mg2": "3 Ag at 2.88 Å, 3 In at 3.04 Å and 4 Mg (3 at 3.14 and 1 at 3.18 Å)", "Ag": "8 Mg at 2.88 Å and 4 In at 3.41 Å [distorted cuboctahedron]", "In": "10 Mg (8 at 3.04 and 2 at 3.41 Å) and 4 Ag at 3.41 Å"}, "lowest_mixture_of_other_formulas": [{"formula": "Mg2In", "space_group": "P-62m", "share_of_atoms": 0.6, "formation_energy_eV_per_atom": -0.13, "structure_is_from": "the Materials Project"}, {"formula": "MgAg", "space_group": "Pm-3m", "share_of_atoms": 0.4, "formation_energy_eV_per_atom": -0.211, "structure_is_from": "the Materials Project"}], "energy_above_that_mixture_meV_per_atom": 44}, "notes_on_the_results": {"notes": ["No moments survive from a start with parallel spins.", "Its electrons could fill whole bands, but these overlap the next by at least 1.44 eV."]}, "run_times": {"relaxation_and_ground_state": ["The learned potential PET-MAD, first guess at the structure, which DFT may not use (15 atoms): 15 s on 4 vCPUs (AMD EPYC).", "r²SCAN single point, 4 runs (15 atoms): from 9 s (5×5×5 k-mesh, light settings) to 14 s (5×5×5 k-mesh, spin-polarised, light settings) on 4 vCPUs, summing to 47 s.", "r²SCAN relaxation (15 atoms, 128 k-points, 4 steps): 7 s on 16 vCPUs (Intel Xeon).", "r²SCAN single point with band energies (15 atoms, 128 k-points, bands at 48 k-points): 8 s on 16 vCPUs (AMD EPYC).", "Together these used 8.1 vCPU-minutes."]}}